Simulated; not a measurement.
{"formula": "Y2NiIr4Ge3", "space_group": "P-4m2", "property": "relaxed structure and formation energy", "method": {"name": "r²SCAN", "program": "our DFT code", "known_error": "On magnetic metals in our tests, it missed measured formation enthalpies by 0.08 eV per atom and volumes by 2% on average. Its competing phases and elements may have used any of our builds. Put on one zero, their energies agreed within 0.13 meV per atom in nine of ten, but about one magnetic run in fifty ended in another state."}, "notes": ["A learned potential took the relaxation's first steps, and DFT finished it. No distortion of lower symmetry was looked for, except any that an order of spins or orbitals brings, so the crystal may be unstable against one.", "The values with spin–orbit coupling rest on a further run, with no atom moved and the spins started along c. All the others leave it out. In our tests on six compounds, our DFT code and VASP differed by 0.01 eV per atom on average in the coupling's effect on the formation energy.", "The hull is built from a list of measured and predicted phases of these elements, in the same method. Most of those were relaxed by a learned potential and then loosely by DFT, which in a few left the potential's cell as it was.", "In our tests the cohesive energies of 22 transition metals missed by 0.4 eV per atom on average, and a compound carries its elements' errors in proportion.", "The states at the Fermi level are averaged over about 0.1 eV.", "A label such as Ir1 counts that element's sites, in the structure's order.", "The formation energy is relative to hcp Y (ferromagnetic in r²SCAN, unlike the real metal; the moments lower that metal by about 40 meV per Y atom), ferromagnetic fcc Ni, fcc Ir and diamond Ge.", "Our list of phases has no other structure of this formula, so none was compared."], "caution": "Some of these results are doubtful; see the notes after them.", "values": {"formation_energy_eV_per_atom": -0.76, "energy_above_hull_meV_per_atom": 44, "cohesive_energy_eV_per_atom": 6.06, "band_gap_eV": 0.0, "states_at_fermi_level_per_eV_per_atom": 0.49, "unenhanced_sommerfeld_coefficient_mJ_per_K2_per_mol_of_atoms": 1.15, "density_g_per_cm3": 11.74, "volume_Å3_per_atom": 17.3, "magnetic_order": "ferromagnetic", "kind_of_order_is_decided_in_this_method": false, "net_moment_μB_per_formula_unit": 0.38, "formation_energy_with_spin_orbit_eV_per_atom": -0.747, "band_gap_with_spin_orbit_eV": 0.0, "states_at_fermi_level_with_spin_orbit_per_eV_per_atom": 0.53, "dimensions_of_bonding": 3, "is_polar": false, "nearest_neighbours_Å": {"Ir–Ge": 2.4, "Ni–Ir": 2.46, "Y–Ir": 3.14}, "neighbours": {"Y": "8 Ir (4 at 3.14 and 4 at 3.30 Å), 6 Ge (4 at 3.16 and 2 at 3.26 Å) and 2 Ni at 3.26 Å", "Ni": "4 Ir at 2.46 Å, 4 Ge at 2.91 Å and 4 Y at 3.26 Å [distorted cuboctahedron]", "Ir1 and Ir2": "4 Ge at 2.47 Å, 4 Ir at 2.91 Å and 4 Y at 3.30 Å", "Ir3": "3 Ge (1 at 2.40 and 2 at 2.46 Å), 2 Ni at 2.46 Å and 4 Y at 3.14 Å", "Ge1": "4 Ir at 2.46 Å, 4 Ni at 2.91 Å and 4 Y at 3.26 Å [distorted cuboctahedron]", "Ge2": "5 Ir (1 at 2.40 and 4 at 2.47 Å) and 4 Y at 3.16 Å"}, "shortest_distances_of_other_pairs_Å": {"Ge–Ge": 3.98}, "lowest_mixture_of_other_formulas": [{"formula": "Y4Ir7Ge6", "space_group": "Im-3m", "share_of_atoms": 0.804, "formation_energy_eV_per_atom": -0.942, "structure_is_by_analogy": true}, {"formula": "NiIr", "space_group": "I4_1/amd", "share_of_atoms": 0.087, "formation_energy_eV_per_atom": -0.021, "structure_is_from": "Alexandria"}, {"formula": "Ni3Ge", "space_group": "Pm-3m", "share_of_atoms": 0.066, "formation_energy_eV_per_atom": -0.244, "structure_is_from": "the Materials Project"}, {"formula": "Y3Ni2Ir7", "space_group": "R-3m", "share_of_atoms": 0.044, "formation_energy_eV_per_atom": -0.674, "structure_is_from": "Alexandria"}], "energy_above_that_mixture_meV_per_atom": 44}, "structure": {"cell": {"a": 4.117, "c": 10.207}, "sites": [["Y", "2g", 0, 0.5, 0.2472], ["Ni", "1a", 0, 0, 0], ["Ir", "1c", 0.5, 0.5, 0.5], ["Ir", "1d", 0, 0, 0.5], ["Ir", "2g", 0, 0.5, 0.8681], ["Ge", "1b", 0.5, 0.5, 0], ["Ge", "2g", 0, 0.5, 0.633]], "relaxed_in": "r²SCAN", "before_relaxation": {"source": "a calculated one from the Alexandria database", "space_group": "P-4m2", "cell": {"a": 4.137, "c": 10.351}, "sites": [["Y", "2g", 0, 0.5, 0.2482], ["Ni", "1a", 0, 0, 0], ["Ir", "1c", 0.5, 0.5, 0.5], ["Ir", "1d", 0, 0, 0.5], ["Ir", "2g", 0, 0.5, 0.8669], ["Ge", "1b", 0.5, 0.5, 0], ["Ge", "2g", 0, 0.5, 0.6332]]}}, "notes_on_the_results": {"notes": ["Another state ties with parallel spins, which are shown by convention.", "The magnetic order is undecided, since the lowest states are too close to rank with confidence. DFT often gives a metal weak moments that the real one lacks, so this one's may not be real."]}, "run_times": {"relaxation_and_ground_state": ["The learned potential PET-OMat, first guess at the structure, which DFT may not use (10 atoms): 8 s on 4 vCPUs (AMD EPYC).", "Our DFT code, r²SCAN single point, 9 runs: from 10 s (10 atoms, 196 k-points, light settings) to 62 s (20 atoms, 98 k-points, spin-polarised, light settings) on 4 vCPUs (AMD EPYC), summing to 4.2 min.", "Our DFT code, r²SCAN single point, 4 runs (spin-polarised): from 24 s (10 atoms, 576 k-points) to 52 s (20 atoms, 288 k-points) on 16 vCPUs (AMD EPYC), summing to 2.5 min.", "Our DFT code, r²SCAN relaxation, 2 runs (10 atoms, 256 k-points, spin-polarised, 5 steps): 21 to 23 s each on 16 vCPUs (AMD EPYC).", "Our DFT code, r²SCAN single point (20 atoms, 100 k-points, spin-polarised, light settings): 83 s on 4 vCPUs (AMD EPYC).", "Our DFT code, r²SCAN single point (20 atoms, 108 k-points, spin-polarised, light settings): 36 s on 16 vCPUs (AMD EPYC).", "Our DFT code, r²SCAN single point with band energies (10 atoms, 576 k-points, bands at 126 k-points, spin-polarised): 24 s on 16 vCPUs (AMD EPYC).", "Our DFT code, r²SCAN single point with density of states (10 atoms, 147 k-points, 1,176-point k-mesh for the density of states, spin-polarised): 20 s on 16 vCPUs (AMD EPYC).", "Our DFT code, r²SCAN+SOC single point with density of states (10 atoms, 147 k-points, 1,176-point k-mesh for the density of states): 48 s on 16 vCPUs (AMD EPYC).", "Together these used 1.8 vCPU-hours."]}}